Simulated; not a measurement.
{"title": "HF breaking the Si–O back bond of (*O)₂SiF₂, with a neighbouring group of the surface as the proton's relay, on α-cristobalite SiO₂(101) with 4.9 NH₂ per nm² (after 1 HF)", "sort": "cleavage of a back bond", "process": "chemical etching, by neutral molecules or atoms in a vacuum, with no ions, light or solvent", "equation": "(*O)₂SiF₂ + HF(g) → (*O)SiF₃ + *OH", "notation": "A star marks an atom that is bound to the rest of the solid, a dot a dangling bond, and (g) one molecule or atom in the gas.", "surface": "α-cristobalite SiO₂(101) with 4.9 NH₂ per nm². On the reacting Si atom, F took the place of NH₂. The surface had already been through (*O)₃SiF + HF(g) → (*O)₂SiF₂ + *OH. Each earlier step gave the lowest such product that a search found, whatever its barrier.", "molecules": ["HF, hydrogen fluoride"], "series": [{"series": "A molecule breaks one of a surface atom's bonds (the etchant: HF; the surface: α-cristobalite SiO₂(101) with 4.9 NH₂ per nm²; the site: 1; the bond: to *O (a back bond); the atom's end groups: F₂; the atom's bonds to the solid: 2; the earlier steps: 1 × HF)", "what_changes": "the proton's relay", "here": "a group of the surface"}, {"series": "A molecule breaks one of a surface atom's bonds (the etchant: HF; the proton's relay: a group of the surface; the atom's end groups: F₂; the atom's bonds to the solid: 2; the earlier steps: 1 × HF; the kind of bond: one to the solid)", "what_changes": "the surface and its site, and where an atom has unlike bonds the one that breaks", "here": "α-cristobalite SiO₂(101) with 4.9 NH₂ per nm²; site 1; (*O)₂SiF₂; bond to *O (a back bond)"}, {"series": "A molecule breaks one of a surface atom's bonds (the etchant: HF; the proton's relay: a group of the surface; the surface: α-cristobalite SiO₂(101) with 4.9 NH₂ per nm²; the site: 1; the atom's end groups at first: F; the kind of bond: one to the solid; the earlier steps' gas: HF)", "what_changes": "the number of earlier steps on that atom", "here": "1, (*O)₂SiF₂, bond to *O (a back bond)"}], "method": {"slab": "The slab was cut from the bulk crystal, with two sheets of tetrahedra. Its lowest layers are held at the bulk's places, and their cut bonds are capped with H. Its top was annealed with the learned potential PET-MAD-S 1.6, and r²SCAN+rVV10 then chose among several forms. For this record DFT relaxed all but the 40 held atoms of the slab's 120 (Si₃₂N₇H₂₃O₅₆F₂), in a periodic cell of 12.86 by 12.86 Å at 99° (1.63 nm²) that is 25 Å high. The cell's sides and the held atoms' places were set beforehand, with our DFT code, another plane-wave PAW code.", "dft": "Plane-wave PAW DFT in VASP 6.6.1, with a cutoff of 500 eV, the Γ point alone, Gaussian smearing of 0.01 eV and a dipole correction. Each gas is one molecule in a box, at the same cutoff. The PAW datasets are VASP's F_GW_new, H_GW, N_GW_new, O_GW_new and Si, whose projectors are applied in real space on slabs. Structures were converged on r²SCAN+rVV10's own forces, to 0.03 eV/Å unless a doubt says otherwise, by our optimiser, in which a learned potential only chooses the next point. Each energy is then a single point from a fresh start, with its total moment held at a whole number. Where a closed shell on a slab had orbitals that polarise easily, or a narrow gap, a start with opposed moments was tried too, and a triplet if that won, if the gap was narrow or, in r²SCAN+rVV10, if one atom had filled and empty levels close together. A molecule with a small gap was tried at other total moments. Other methods began from r²SCAN+rVV10's moments, and on a slab kept an open shell's total. The lowest state is given, and that search can miss a lower one. The values in HSE06-D3(BJ), rev-vdW-DF2 and RPBE are such single points on r²SCAN+rVV10's structures, and not those methods' own minima or saddles. RPBE has no dispersion term, so can put a state that dispersion binds, as it does a large adsorbed molecule, far too high. Short launches in RPBE start each run, seed its spins, and print the charges of r²SCAN+rVV10's orbitals, which they then hold still. Their energies and forces, of which VASP can warn, aren't used. HSE06's exact exchange is on VASP's coarser grid (PRECFOCK = Fast), which by an estimate puts about 1% of such cases off by 0.02 to 0.05 eV, or over 10% of a small value.", "search": "Paths were searched with the potential PET-MAD (PET-MAD-S 1.6, learned from r²SCAN without spin), with D3(BJ) added. From 2 choices of reacting atoms it relaxed 160 poses with the bonds half made, tried to climb from 10 of them to saddles, and drove the bonds from 16 other starts, and found 13 paths, repeats included. 4 of the lowest paths were then tried in DFT. The record gives one that runs downhill from the gas if there is one, and otherwise the lowest, preferring those without side reactions. Each saddle has a negative curvature in DFT, and was followed down on both sides. A lower path, or another reaction altogether, may exist. Any barrier between the gas and the path's start wasn't searched for in DFT. Beside those counts, a second search from 25 new starts, with another learned potential, offered DFT one further path. The path that is given came from it. The lowest product was also sought by a second search, from new starts. Paths were only sought at the bonds that have a relay nearby, but products at any of the site's like bonds. Adsorbed forms were then sought again, by 114 relaxations on PET-MAD, this time also keeping those in which a proton passes to a base. Some began on the nearby NH₂ groups, which was only tried for hydrogen halides. DFT relaxed none of the new forms.", "clusters": "A value “on a cluster” is the slab's in HSE06-D3(BJ), plus the named method's less HSE06-D3(BJ)'s on H8F3NO3Si3, which is cut from each structure around the reacting atoms, with H on its 5 cut bonds. A gas is its own cluster. Those runs are PySCF's, all-electron and scalar-relativistic (X2C), with density fitting and no counterpoise correction. The functionals are in x2c-TZVPPall with added diffuse functions, and the VV10 and rVV10 terms are evaluated on densities that were converged without them. CCSD(T) is on restricted Hartree–Fock orbitals in x2c-TZVPPall, with a frozen core, and without the empty natural orbitals that MP2 and HSE06 hardly fill. MP2 adds those orbitals and the step to x2c-QZVPPall with diffuse functions, without extrapolating. Whatever the cluster leaves out, such as most of a molecule's binding by dispersion, stays the hybrid's. As a test of the cut, the change from r²SCAN+rVV10 to HSE06-D3(BJ) in the barrier differs by 0.04 eV between cluster and slab, or 6% of that value. In six steps of deposition, ωB97M-V's values on a cluster lay a mean 0.07 eV (6%) from its values on the whole slab in our DFT code, mostly binding more, and 0.19 eV (25%) for one adsorption.", "zero_point_terms": "They are harmonic, from the vibrations of 12 atoms at and around the reacting bonds, with all the others held. DFT's are from central differences of 0.03 Å, which soften the turning of an X–H, so that a free H₂'s or HF's reads up to about 200i cm⁻¹. "}, "known_errors": ["Where 17 saddles from the same search were set against experiments, mostly for small molecules on silicon and metals, r²SCAN+rVV10's energy from the gas was off by 0.38 eV on average (70% of their mean size), and too low in 16. Against seven measured activation energies of eliminations from silanes, halodisilanes and germanes in the gas, r²SCAN+rVV10 with zero-point terms was off by 0.18 eV on average (8%), and missed our mark on the changes between like reactions (0.28 eV off, or about 100% of their mean size). On those molecules ωB97M-V (7%) and CCSD(T) (5%) met our marks. The highest step of one atom's removal didn't predict the measured activation energies of eight whole etches of Si and SiO₂, and missed our mark. Three of those, all by halogens or their atoms, had a stage for which no path to a stable product was found, and the other five were off by 0.8 eV on average (about 80%). These checks, and any counts of repeated searches, are from calculations in our DFT code, another code. The quickest 26 of 28 steps that were searched afresh in both codes had the same sort of outcome, though in one a search found only a part of the path. Their r²SCAN+rVV10 barriers and other energies differed by a mean 0.018 eV (under 2%), and by at most 0.05 eV but for two reaction energies (0.13 and 0.28 eV), whose searches probably found different products. The other 2 weren't compared.", "In a random 44 steps with a whole barrier, a harder search from another seed moved that by a mean 0.04 eV (3%), and lowered no highest saddle by over 0.05 eV, but in two it found only a barrier 0.3 or 0.5 eV (5 or 48%) higher. Of eight with a partial or stray path, it lowered one by 1.05 eV (75% of those barriers' mean). Of 11 with no barrier, it gave a saddle in one. ", "Energies are electronic ones, extrapolated to no smearing, with no zero-point, thermal or entropy terms and no spin–orbit coupling. They hold for this slab and coverage, and the slab's size wasn't varied for this case.", "A lower adsorbed form may still lie nearby. ", "A surface that earlier steps prepared may not be in its lowest form. "], "doubts": ["Some of these results are doubtful; see the notes after them."], "reacting_bonds": {"mechanism_searched": "The reacting Si atom gains F, and the O atom from which it parts gains H. The proton goes by way of a neighbouring group of the surface, which takes it and gives up one of its own.", "site_and_mechanism": "by a relay", "bonds_to_form": ["Si81–F121", "N98–H122", "O78–H106"], "bonds_to_break": ["F121–H122", "N98–H106", "Si81–O78"]}, "outcome": "Two saddles were found on the path.", "values": [{"quantity": "barrier", "definition": "The energy of saddle 2 less that of the adsorbed complex. It's the path's largest rise from a minimum to a later saddle. The path itself starts 0.11 eV above the latter, and no barrier between those two was calculated.", "eV": {"r²SCAN+rVV10": 0.68, "CCSD(T) on a cluster": 0.84, "HSE06-D3(BJ)": 0.81, "rev-vdW-DF2": 0.68, "RPBE": 0.93, "ωB97M-V on a cluster": 0.78}, "agreement": "The slab's 3 methods with dispersion span 0.13 eV, or 19% of r²SCAN+rVV10's value.", "zero_point_term_to_add_eV": {"r²SCAN+rVV10": -0.05}}, {"quantity": "saddle's energy from the gas", "definition": "The energy of saddle 2 less that of the reactants apart. It's negative where the saddle lies below the gas's level.", "eV": {"r²SCAN+rVV10": 0.01, "CCSD(T) on a cluster": 0.31, "HSE06-D3(BJ)": 0.2, "rev-vdW-DF2": 0.05, "RPBE": 0.54, "ωB97M-V on a cluster": 0.22}, "agreement": "The slab's 3 methods with dispersion agree on the sign, and span 0.19 eV.", "zero_point_term_to_add_eV": {"r²SCAN+rVV10": 0.04}}, {"quantity": "reverse barrier", "definition": "The energy of saddle 2 less that of the path's end. It's the largest such rise on the way back from the path's end.", "eV": {"r²SCAN+rVV10": 0.51, "CCSD(T) on a cluster": 0.72, "HSE06-D3(BJ)": 0.59, "rev-vdW-DF2": 0.49, "RPBE": 0.81, "ωB97M-V on a cluster": 0.65}, "agreement": "The slab's 3 methods with dispersion span 0.10 eV, or 20% of r²SCAN+rVV10's value.", "zero_point_term_to_add_eV": {"r²SCAN+rVV10": -0.08}}, {"quantity": "adsorption energy", "definition": "The energy of the adsorbed complex less that of the reactants apart. It's negative where the gas binds, before it reacts. Only places near the reacting sites were searched.", "eV": {"r²SCAN+rVV10": -0.67, "CCSD(T) on a cluster": -0.53, "HSE06-D3(BJ)": -0.61, "rev-vdW-DF2": -0.63, "RPBE": -0.39, "ωB97M-V on a cluster": -0.55}, "agreement": "The slab's 3 methods with dispersion agree on the sign, and span 0.06 eV, or 9% of r²SCAN+rVV10's value. RPBE, without dispersion, has the same sign as r²SCAN+rVV10.", "zero_point_term_to_add_eV": {"r²SCAN+rVV10": 0.09}}, {"quantity": "reaction energy", "definition": "The energy of the path's end less that of the reactants apart. It's negative where the step releases energy. The product is the minimum in which this path ends, and may not be the lowest.", "eV": {"r²SCAN+rVV10": -0.5, "CCSD(T) on a cluster": -0.42, "HSE06-D3(BJ)": -0.4, "rev-vdW-DF2": -0.44, "RPBE": -0.27, "ωB97M-V on a cluster": -0.43}, "agreement": "The slab's 3 methods with dispersion agree on the sign, and span 0.10 eV, or 20% of r²SCAN+rVV10's value. RPBE, without dispersion, has the same sign as r²SCAN+rVV10.", "zero_point_term_to_add_eV": {"r²SCAN+rVV10": 0.12}}], "rate_constants": {"about": "log₁₀ of rates in s⁻¹ over one saddle at one site, by harmonic transition-state theory. Each takes its method's energies, and r²SCAN+rVV10's quantum vibrations of the atoms that the zero-point terms cover, with those under 50 cm⁻¹ raised to that. The spread is that of the methods with dispersion. It isn't the whole error, since tunnelling, other paths, anharmonic motion and the other atoms' entropy are left out. None is given where a barrier is too low for the theory, or from a molecule that the method binds by under 3kT. They haven't been checked against measurements, and aren't rates of growth or etching.", "tables": [{"of": "From the gas over saddle 2. It's for a free site and an ideal gas at 1 Torr, and holds while adsorbed molecules mostly desorb again. None is given where they would mostly fill the site.", "rates": [{"celsius": 25, "log10_per_second": {"r²SCAN+rVV10": null, "CCSD(T) on a cluster": -3.3, "HSE06-D3(BJ)": -1.4, "rev-vdW-DF2": 1.1, "RPBE": -7.2, "ωB97M-V on a cluster": -1.8}}, {"celsius": 250, "log10_per_second": {"r²SCAN+rVV10": 1.7, "CCSD(T) on a cluster": -1.1, "HSE06-D3(BJ)": -0.1, "rev-vdW-DF2": 1.3, "RPBE": -3.4, "ωB97M-V on a cluster": -0.3}, "spread_in_decades": 2.8}, {"celsius": 600, "log10_per_second": {"r²SCAN+rVV10": 1.7, "CCSD(T) on a cluster": 0.0, "HSE06-D3(BJ)": 0.7, "rev-vdW-DF2": 1.5, "RPBE": -1.3, "ωB97M-V on a cluster": 0.5}, "spread_in_decades": 1.7}]}, {"of": "From the adsorbed complex over saddle 2. The molecule can desorb instead, so this doesn't rank gases by how readily they react.", "rates": [{"celsius": 25, "log10_per_second": {"r²SCAN+rVV10": 1.2, "CCSD(T) on a cluster": -1.5, "HSE06-D3(BJ)": -0.9, "rev-vdW-DF2": 1.2, "RPBE": -3.0, "ωB97M-V on a cluster": -0.5}, "spread_in_decades": 2.7}, {"celsius": 250, "log10_per_second": {"r²SCAN+rVV10": 5.6, "CCSD(T) on a cluster": 4.1, "HSE06-D3(BJ)": 4.4, "rev-vdW-DF2": 5.6, "RPBE": 3.2, "ωB97M-V on a cluster": 4.7}, "spread_in_decades": 1.5}, {"celsius": 600, "log10_per_second": {"r²SCAN+rVV10": 8.0, "CCSD(T) on a cluster": 7.1, "HSE06-D3(BJ)": 7.3, "rev-vdW-DF2": 8.0, "RPBE": 6.6, "ωB97M-V on a cluster": 7.4}, "spread_in_decades": 0.9}]}, {"of": "Backwards from the path's end over saddle 2.", "rates": [{"celsius": 25, "log10_per_second": {"r²SCAN+rVV10": 4.5, "CCSD(T) on a cluster": 1.0, "HSE06-D3(BJ)": 3.2, "rev-vdW-DF2": 4.9, "RPBE": -0.5, "ωB97M-V on a cluster": 2.2}, "spread_in_decades": 3.9}, {"celsius": 250, "log10_per_second": {"r²SCAN+rVV10": 7.6, "CCSD(T) on a cluster": 5.6, "HSE06-D3(BJ)": 6.8, "rev-vdW-DF2": 7.8, "RPBE": 4.7, "ωB97M-V on a cluster": 6.3}, "spread_in_decades": 2.2}, {"celsius": 600, "log10_per_second": {"r²SCAN+rVV10": 9.2, "CCSD(T) on a cluster": 8.0, "HSE06-D3(BJ)": 8.8, "rev-vdW-DF2": 9.4, "RPBE": 7.5, "ωB97M-V on a cluster": 8.4}, "spread_in_decades": 1.4}]}]}, "notes": ["Where two minima follow each other on the path, the saddle between them wasn't located. They can differ in conformation or in bonding.", "A separate search over sites and conformers found no product of this equation alone that lies more than 0.05 eV below this path's."], "states": {"about": "All of these are r²SCAN+rVV10's, unless a key names another method. An atom's number is its place in the cell, and a bonded neighbour is any atom within about 1.3 times the sum of the covalent radii, which at a saddle can be a mere contact. Energies count from the surface before the step, with any arriving gas far away. An imaginary wavenumber is from DFT's curvature along a direction that the optimiser's model gave, so its size is roughly a lower limit. Stiff vibrations are the harmonic ones above 1300 cm⁻¹, of the atoms around the reacting bonds alone. A slab's gap and edges are those of the whole thin slab at its k-points, surface states and underside included, so they aren't the material's own. Where a molecule has no bound empty level, its LUMO is a state of its box. The dipole is the whole cell's, and is positive where its positive end is on top. Bader's charges are from VASP's smooth valence density, in basins that critic2 found, and in tests lay up to 0.23 e from those of our DFT code (about 6% of Si's, and 10% of H's). ", "in_order": [{"state": "the surface before the step", "is": "a minimum", "lengths_Å": {"O78–H106": 3.34, "N98–H106": 1.02, "Si81–O78": 1.59}, "stiff_vibrations_per_cm": [1586, 3461, 3590], "bonded_neighbours_Å": {"O78": "Si81 1.59, Si54 1.62", "Si81": "F119 1.58, F118 1.59, O78 1.59, O85 1.59", "N98": "H102 1.01, H106 1.02, Si74 1.69", "H106": "N98 1.02"}, "bader_charges_e": {"O78": -1.64, "Si81": 3.28, "N98": -1.69, "H106": 0.48}, "gap_eV": {"r²SCAN+rVV10": 5.37, "HSE06-D3(BJ)": 6.05}, "band_edges_from_the_vacuum_eV": {"r²SCAN+rVV10": {"highest_filled": -6.1, "lowest_empty": -0.73}, "HSE06-D3(BJ)": {"highest_filled": -6.88, "lowest_empty": -0.83}}, "dipole_e_Å": 0.83, "angles_deg": {"Si81–O78–Si54": 170}}, {"state": "the arriving gas", "is": "a molecule of HF", "lengths_Å": {"F121–H122": 0.92}, "stiff_vibrations_per_cm": [4055], "bonded_neighbours_Å": {"F121": "H122 0.92", "H122": "F121 0.92"}, "bader_charges_e": {"F121": -0.77, "H122": 0.77}, "homo_lumo_gap_eV": {"r²SCAN+rVV10": 9.72, "HSE06-D3(BJ)": 10.73}}, {"state": "the adsorbed complex", "is": "a minimum off the path, the lowest that was found with the gas whole, which may lie at another site", "energy_eV": -0.67, "lengths_Å": {"F121–H122": 0.97, "H122–N98": 1.64, "F121–N98": 2.61}, "stiff_vibrations_per_cm": [1590, 2952, 3324, 3537], "bonded_neighbours_Å": {"N98": "H102 1.01, H106 1.03, Si74 1.73", "F121": "H122 0.97", "H122": "F121 0.97"}, "bader_charges_e": {"N98": -1.65, "F121": -0.83, "H122": 0.74, "sum over the atoms from the gas": -0.09}, "gap_eV": {"r²SCAN+rVV10": 5.44, "HSE06-D3(BJ)": 6.17}, "dipole_e_Å": 0.6}, {"state": "the path's start", "is": "a minimum", "energy_eV": -0.55, "lengths_Å": {"Si81–F121": 3.02, "N98–H122": 1.58, "O78–H106": 4.72, "F121–H122": 0.98, "N98–H106": 1.02, "Si81–O78": 1.6}}, {"state": "saddle 1", "is": "a saddle", "energy_eV": -0.3, "lengths_Å": {"Si81–F121": 2.1, "N98–H122": 1.21, "O78–H106": 4.55, "F121–H122": 1.22, "N98–H106": 1.02, "Si81–O78": 1.62}, "angles_deg": {"H122–F121–Si81": 125, "O78–Si81–F121": 83, "F121–H122–N98": 171, "H106–N98–H122": 109, "N98–H106–O78": 30, "Si81–O78–H106": 84}, "imaginary_wavenumber_per_cm": 244, "stiff_vibrations_per_cm": [1506, 1565, 1587, 3395, 3501], "bonded_neighbours_Å": {"O78": "Si54 1.60, Si81 1.62", "Si81": "F118 1.59, F119 1.59, F121 2.10, O78 1.62, O85 1.66", "N98": "H106 1.02, H102 1.02, H122 1.21, Si74 1.79", "H106": "N98 1.02", "F121": "H122 1.22, Si81 2.10", "H122": "N98 1.21, F121 1.22"}, "bader_charges_e": {"O78": -1.63, "Si81": 3.29, "N98": -1.54, "H106": 0.47, "F121": -0.81, "H122": 0.64, "sum over the atoms from the gas": -0.17}, "gap_eV": {"r²SCAN+rVV10": 5.08, "HSE06-D3(BJ)": 5.75}, "dipole_e_Å": 0.76}, {"state": "intermediate 1", "is": "a minimum", "energy_eV": -0.51, "lengths_Å": {"Si81–F121": 1.72, "N98–H122": 1.04, "O78–H106": 4.14, "F121–H122": 1.9, "N98–H106": 1.02, "Si81–O78": 1.66}}, {"state": "intermediate 2", "is": "a minimum", "energy_eV": -0.4, "lengths_Å": {"Si81–F121": 1.62, "N98–H122": 1.06, "O78–H106": 2.54, "F121–H122": 3.63, "N98–H106": 1.04, "Si81–O78": 1.75}}, {"state": "saddle 2", "is": "a saddle", "energy_eV": 0.01, "lengths_Å": {"Si81–F121": 1.6, "N98–H122": 1.03, "O78–H106": 1.23, "F121–H122": 3.72, "N98–H106": 1.31, "Si81–O78": 2.03}, "angles_deg": {"H122–F121–Si81": 88, "O78–Si81–F121": 84, "F121–H122–N98": 93, "H106–N98–H122": 99, "N98–H106–O78": 164, "Si81–O78–H106": 103}, "imaginary_wavenumber_per_cm": 744, "stiff_vibrations_per_cm": [1426, 1586, 1692, 3319, 3544], "bonded_neighbours_Å": {"O78": "H106 1.23, Si54 1.64, Si81 2.03", "Si81": "F121 1.60, F119 1.60, F118 1.63, O85 1.63, O78 2.03", "N98": "H102 1.01, H122 1.03, H106 1.31, Si74 1.77", "H106": "O78 1.23, N98 1.31", "F121": "Si81 1.60", "H122": "N98 1.03"}, "bader_charges_e": {"O78": -1.52, "Si81": 3.29, "N98": -1.57, "H106": 0.59, "F121": -0.85, "H122": 0.49, "sum over the atoms from the gas": -0.36}, "gap_eV": {"r²SCAN+rVV10": 5.49, "HSE06-D3(BJ)": 6.16}, "dipole_e_Å": 0.82}, {"state": "the path's end", "is": "a minimum", "energy_eV": -0.5, "lengths_Å": {"Si81–F121": 1.57, "N98–H122": 1.02, "O78–H106": 0.98, "F121–H122": 4.81, "N98–H106": 2.09, "Si81–O78": 3.1}, "stiff_vibrations_per_cm": [1590, 3420, 3496, 3592], "bonded_neighbours_Å": {"O78": "H106 0.98, Si54 1.64", "Si81": "F119 1.57, F121 1.57, F118 1.58, O85 1.58", "N98": "H102 1.01, H122 1.02, Si74 1.71", "H106": "O78 0.98", "F121": "Si81 1.57", "H122": "N98 1.02"}, "bader_charges_e": {"O78": -1.49, "Si81": 3.28, "N98": -1.67, "H106": 0.67, "F121": -0.84, "H122": 0.47, "sum over the atoms from the gas": -0.37}, "gap_eV": {"r²SCAN+rVV10": 5.48, "HSE06-D3(BJ)": 6.14}, "dipole_e_Å": 1.02}]}, "structures": {"about": "Positions in Å of the reacting groups and the atoms that hold them, with the vacuum along +z. The minima and saddles are r²SCAN+rVV10's. The slab is periodic in its plane, so two bonded atoms may be printed a cell apart.", "the path's start": "Si54 4.67 0.50 11.37; Si74 3.27 -2.12 12.40; O78 5.86 0.65 12.45; Si81 7.05 0.47 13.51; O85 8.50 0.69 12.87; N98 3.18 -1.62 14.06; H102 2.39 -0.98 14.21; H106 3.04 -2.40 14.69; F118 6.89 1.59 14.62; F119 7.04 -0.93 14.23; F121 4.72 -0.05 15.36; H122 4.22 -0.70 14.81", "saddle 1": "Si54 4.71 0.49 11.34; Si74 3.31 -2.10 12.33; O78 5.95 0.61 12.34; Si81 6.94 0.43 13.61; O85 8.41 0.65 12.88; N98 3.32 -1.41 13.99; H102 2.55 -0.74 14.08; H106 3.18 -2.12 14.71; F118 6.96 1.65 14.63; F119 7.25 -0.99 14.26; F121 5.14 0.05 14.63; H122 4.29 -0.75 14.28", "saddle 2": "Si54 4.61 0.41 11.27; Si74 3.29 -2.05 12.26; O78 5.53 0.22 12.61; Si81 7.04 0.69 13.90; O85 8.03 0.65 12.60; N98 3.81 -1.23 13.74; H102 4.08 -1.80 14.53; H106 4.82 -0.53 13.27; F118 8.18 1.09 14.99; F119 6.65 -0.71 14.56; F121 6.08 1.91 14.29; H122 3.22 -0.45 14.06", "the path's end": "Si54 4.54 0.37 11.25; Si74 3.31 -2.12 12.32; O78 5.64 0.32 12.46; Si81 8.08 0.68 14.34; O85 8.55 0.55 12.83; N98 3.67 -1.38 13.82; H102 3.71 -1.95 14.65; H106 5.32 -0.28 13.16; F118 9.31 0.66 15.32; F119 7.15 -0.52 14.75; F121 7.32 2.02 14.64; H122 3.25 -0.47 14.03"}, "notes_on_the_results": {"doubts": ["Its top sheet keeps the crystal's tilts. In r²SCAN+rVV10 another pattern of tilts is lower, by 9 meV for each NH₂."]}, "run_times": ["search for the lowest product with the learned potential PET-MAD and D3(BJ), 3 runs (120 to 122 atoms): 547 to 1,062 s each on 16 vCPUs (AMD EPYC).", "relaxations with the learned potential PET-MAD and D3(BJ) (120 atoms): 825 s on 8 vCPUs (AMD EPYC).", "search for the step's paths with the learned potential PET-MAD and D3(BJ) (122 atoms): 3,370 s on 16 vCPUs (AMD EPYC).", "starts for a second search with the learned potential PET-MAD and D3(BJ) (122 atoms): 727 s on 8 vCPUs (AMD EPYC).", "searches for saddles and their ends with a learned potential, and not DFT (122 atoms): 70 s on one shared H100.", "single points on a second search's paths with the learned potential PET-MAD and D3(BJ) (122 atoms): 98 s on 4 vCPUs (Intel Xeon).", "first guesses at the step's saddles with the learned potential PET-MAD and D3(BJ) (122 atoms): 376 s on 16 vCPUs (Intel Xeon).", "relaxations with a learned potential, and not DFT (122 atoms): 90 s on one shared H100.", "checks of the proposed structures with the learned potential PET-MAD and D3(BJ) (122 atoms): 33 s on 8 vCPUs (AMD EPYC).", "search for adsorbed complexes with the learned potential PET-MAD and D3(BJ) (122 atoms): 467 s on 16 vCPUs (Intel Xeon).", "single points of a molecule or a capped cluster in HSE06-D3(BJ), ωB97M-V, r²SCAN+rVV10, in a triple-zeta basis, in PySCF, 6 runs (2 to 18 atoms): 10 to 182 s each on 8 vCPUs (AMD EPYC, Intel Xeon).", "CCSD(T) of a molecule or a capped cluster in a triple-zeta basis, with MP2 in a quadruple-zeta one, in PySCF, 5 runs (16 to 18 atoms): 462 to 1,520 s each on 16 vCPUs (AMD EPYC, Intel Xeon).", "CCSD(T) of a molecule or a capped cluster in a triple-zeta basis, with MP2 in a quadruple-zeta one, in PySCF (2 atoms): 10 s on 8 vCPUs (AMD EPYC)."]}